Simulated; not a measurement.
{"formula": "Ba6BiSe2Br3", "space_group": "C2/m", "property": "orbital make-up of the electronic states", "method": {"name": "r²SCAN+rVV10, with Löwdin's projections of the states", "program": "our DFT code", "known_error": "In our tests on 61 crystals, our DFT code and VASP agreed within 0.05 eV on a centre and 1 point on a share nine times in ten, but another choice of orbitals often changes a share by 10 to 60% of itself, and typically moves a centre by 0.1 eV, or by 0.3 for an early metal's d and 0.7 for a metal's p."}, "notes": ["Our DFT code projects the states on free atoms' orbitals, made orthogonal by Löwdin's method, and our own script averages over energy, so counts and shares are approximate.", "A shell's centre is the mean energy of the middle 80% of its filled states, over all its element's atoms, and its marks are the means around their 10% and 90% points. Its count includes its share of the bonds, so a formally empty shell has one too.", "Energies are from the Fermi level, and states are counted down to −17 eV. A shell may have gaps between its marks, so its centre is a mean and needn't be a level. Weight in a distant band can pull a mark far out, and the centre too.", "Densities of states are of both spins, and are converged to about 5%, except beside narrow peaks and in dips. Those at the Fermi level are averaged over about 0.1 eV, so beside a steep edge they take in its tail.", "The rest of the states lies in shells that aren't named, such as most elements' outer s, or in no orbital, as between the atoms. Most metals' empty p shells aren't projected on, so their neighbours' counts and shares take in part of that weight.", "The empty d shell of Ba is projected on for the shares, and not for the counts.", "The d shell of Ba is wide enough to take in part of the neighbours' states, so its weight at the Fermi level can be too high.", "These states are calculated without spin–orbit coupling, which would split Ba 5p, Bi 6p, Br 4p and Se 4p."], "values": {"filled_shells": {"Ba 5p": {"electrons_per_atom": 5.9, "centre_eV": -14.94, "lower_mark_eV": -15.3, "upper_mark_eV": -14.5}, "Bi 6s": {"electrons_per_atom": 1.8, "centre_eV": -10.55, "lower_mark_eV": -11.8, "upper_mark_eV": -10.5}, "Bi 6p": {"electrons_per_atom": 5.0, "centre_eV": -2.05, "lower_mark_eV": -2.9, "upper_mark_eV": -2.0}, "Se 4p": {"electrons_per_atom": 5.4, "centre_eV": -3.87, "lower_mark_eV": -4.1, "upper_mark_eV": -3.7}, "Br 4p": {"electrons_per_atom": 5.8, "centre_eV": -6.18, "lower_mark_eV": -6.4, "upper_mark_eV": -6.0}}, "states_at_the_fermi_level_per_eV_per_atom": 0.37, "mean_states_per_eV_per_atom_in_ranges_from_the_fermi_level": {"−1.5 to 0 eV": 0.11, "−0.3 to 0 eV": 0.31, "0 to 0.3 eV": 0.5, "0 to 1.5 eV": 0.69}, "shares_at_the_fermi_level_percent": {"Ba 5d": 85, "Br 4p": 2, "Bi 6p": 1, "Se 4p": 1, "the rest": 10}, "states_at_the_fermi_level_per_eV_per_atom_of_its_element": {"Ba 5d": 0.63, "Bi 6s": 0.006, "Bi 6p": 0.061, "Se 4p": 0.028, "Br 4p": 0.029}}, "structure": {"cell": {"a": 8.263, "b": 14.295, "c": 8.122, "beta": 109.83}, "sites": [["Ba", "4i", 0.2652, 0, 0.7628], ["Ba", "8j", 0.2485, 0.3277, 0.7625], ["Bi", "2a", 0, 0, 0], ["Se", "4g", 0, 0.3333, 0], ["Br", "2d", 0, 0.5, 0.5], ["Br", "4h", 0, 0.1626, 0.5]], "relaxed_in": "r²SCAN+rVV10", "starting_structure": "a calculated one from the Alexandria database"}, "ground_state": {"method": "r²SCAN+rVV10", "program": "our DFT code", "energy_above_hull_meV_per_atom": 19, "magnetic_order": "none"}, "notes_on_the_results": {"notes": ["Within 1.5 eV of the Fermi level the density of states, per eV and atom and averaged over about 0.1 eV, is highest (0.98) at +1.35 eV. Unaveraged, it is under 0.002, as in a gap or a very light band, from about −1.89 to −0.79 eV."]}, "run_times": {"this_property": ["Our DFT code, r²SCAN+rVV10 single point with density of states, 2 runs (12 atoms, 5×5×5 k-mesh, 900-point k-mesh for the density of states): 75 s to 2.0 min each on 16 vCPUs (Intel Xeon).", "Of these, the runs added for the analysis of the shells (methods run: r²SCAN+rVV10) used 33 vCPU-minutes.", "Of these, the runs added for the analysis of the Fermi level (methods run: r²SCAN+rVV10) used 20 vCPU-minutes.", "A calculation may also rest on runs that weren't added for it."]}}